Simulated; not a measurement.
{"material": "P4₁2₁2 Ti₅Si₄(101) on P6/mmm TaB₂(10-12)", "family": "joints between two conductors", "design": {"substrate": "TaB2", "film": "Ti5Si4", "fit": 1}, "method": "One abrupt interface between two stoichiometric slabs in vacuum, at 0 K, with the film strained to the substrate. Indices are on the axes of each space group's standard setting. Each crystal was relaxed beforehand in r²SCAN+rVV10 in VASP. The learned potential PET-MAD ranked its faces and endings, and with D3 chose the arrangement, and but for magnetic metals and some other magnets set the film's thinning and inner displacements and each slab's far face, which DFT holds as they are. r²SCAN+rVV10 in our DFT code (PAW, 480 eV, dipole correction) relaxed up to 6 Å on each side of the interface, and the same atoms of each slab alone, for up to three pairs of endings. The values are those of the pair with the highest work of separation less the cost of its two cuts, which is the potential's less what the bare slabs gain in DFT.", "check_against_measurements": {"summary": "The works were compared with published values for 30 pairs. The 6 pairs of solid elements, whose values rest on estimated surface energies, were 0.27 J/m² off (root mean square), but the 24 of a metal on a carbide, nitride or boride, mostly measured as liquid drops and then raised by 28% (the median by which the solid metals' calculated surface energies exceed their liquids' measured surface tensions), were 1.3 J/m² too high on average, and their differences hardly beat predicting none (1.15 against 1.26 J/m²). The work functions of 41 faces, nearly all of elements, were 0.31 eV off, and 0.11 eV too low on average. Works between other compounds, and the distance, are unchecked. About a fifth of the library was added after this comparison: most of its magnets, ordered alloys and semimetals, every crystal of over 24 atoms, and those with Pr, Nd or a noble gas.", "properties": {"work of separation": {"bar": "missed, with an error in a change of 1.18 J/m², against a bar of 0.45 and 1.44 for predicting no change", "least_change_taken_as_resolved": "1.45 J/m²"}, "contact potential": {"bar": "missed, with an error in a change of 0.41 eV, against a bar of 0.30 and 0.82 for predicting no change", "least_change_taken_as_resolved": "0.45 eV"}}}, "warnings": ["Only those faces of Ti₅Si₄ that have small cells were tried, so it may have one of lower energy.", "Nothing tests how far the two crystals would react in time, or whether this interface could be grown. Other faces, endings or oxygen contents can give very different values."], "substrate": {"formula": "TaB2", "space_group": "P6/mmm", "lattice_lengths_A": [3.082, 3.082, 3.31], "face": "(10-12)", "cells_in_the_ending": 1, "outer_planes_before_relaxing": "Ta, B at 0.5 Å, B at 0.9 Å, Ta at 1.4 Å", "on_the_relaxed_bare_face": "each element's outermost atom lies at a depth of 0.0 Å for Ta and 0.0 Å for B", "bare_work_function_eV": 4.16}, "film": {"formula": "Ti5Si4", "space_group": "P4_12_12", "lattice_lengths_A": [6.679, 6.679, 12.144], "face": "(101)", "cells_in_the_ending": 1, "outer_planes_before_relaxing": "Si₂, TiSi at 0.4 Å, Ti₂Si at 0.9 Å, Ti₄ at 1.5 Å (the cut goes through a plane of Si₄, and leaves it partly filled, with Si₂)", "on_the_relaxed_bare_face": "each element's outermost atom lies at a depth of 0.0 Å for Si and 0.5 Å for Ti", "note": "The lattice lengths are the unstrained crystal's, and the bare levels the strained film's.", "bare_work_function_eV": 4.61}, "fit": "1 cell of Ti₅Si₄(101) on 5 of TaB₂(10-12), with [010] along [4-2-2-3], in 96.8 Å² and 192 atoms; the film is strained by +4.9% and −0.3% in the plane and −1.2% along its normal", "values": {"work_of_separation_J_per_m2": 3.98, "shortest_distance_across_A": 2.04, "contact_potential_eV": 0.45}, "standard_errors": {"work_of_separation_J_per_m2": 0.02, "contact_potential_eV": 0.09, "shortest_distance_across_A": 0.01}, "definitions": {"work_of_separation_J_per_m2": "The energy to part the interface into two relaxed slabs, with the film still strained.", "shortest_distance_across_A": "The shortest distance between an atom of the substrate and one of the film.", "contact_potential_eV": "The film's work function less the substrate's, on the bare faces that join.", "standard_errors": "Rough allowances for tied endings, a field in a slab, charge in r²SCAN's bands or a semimetal's gap on the k-mesh. They aren't statistical, and leave out the method's own error."}, "search": ["the learned potential PET-MAD, with D3's dispersion, relaxed 96 placings of 6 pairs of endings, and has a work of separation of 4.42 J/m² for this one", "TaB₂ ends, before relaxing and in one cell of its face, in Ta, B at 0.5 Å, B at 0.9 Å, Ta at 1.4 Å", "Ti₅Si₄ ends, before relaxing and in one cell of its face, in Si₂, TiSi at 0.4 Å, Ti₂Si at 0.9 Å, Ti₄ at 1.5 Å (the cut goes through a plane of Si₄, and leaves it partly filled, with Si₂)", "Ti₅Si₄ is chiral, and the search may have laid it in either hand"], "other_endings": ["in the same DFT with Ti₅Si₄ ending in TiSi, Si at 0.4 Å, Ti₂Si at 0.9 Å, Ti₄ at 1.4 Å (the cut goes through a plane of TiSi₄, and leaves it partly filled, with TiSi), which ranks 0.01 J/m² behind: contact potential +0.27 eV and work of separation 4.01 J/m², with a bare work function of 4.43 eV for Ti₅Si₄ and Si–B nearest across (its joined cell's furthest atom, of Ti, moved 0.91 Å)", "in the same DFT with Ti₅Si₄ ending in Si₃, TiSi at 0.5 Å, Ti₂Si at 1.0 Å, Ti₄ at 1.6 Å (the cut goes through a plane of Si₄, and leaves it partly filled, with Si₃), which ranks 0.09 J/m² behind: contact potential +0.58 eV and work of separation 3.93 J/m², with a bare work function of 4.74 eV for Ti₅Si₄ and Si–B nearest across (its joined cell's furthest atom, of Ti, moved 0.68 Å)", "another pair of endings ties with the first, in this ranking or in the potential's alone, so its values could have come first"], "bonding": "shortest distance across 2.04 Å (Si–B, the film's atom first); contacts within 1.17 times their covalent radii and 0.7 Å of both atoms' shortest: Si–B 2.1 per nm² at 2.04–2.16 Å, Ti–B 12.4 per nm² at 2.29–2.84 Å, Si–Ta 10.3 per nm² at 2.44–2.92 Å, Ti–Ta 14.5 per nm² at 2.66–3.47 Å", "structure": {"cell_A": [[3.082, 6.281, 0.0], [-12.328, 6.281, 0.0], [0.0, 0.0, 35.84]], "symbols": "B B Ta B B Ta B B Ta B B Ta B B Ta B B Ta B B Ta B B Ta B B Ta B B Ta B B Ta B B Ta B B Ta B B Ta B B Ta B B Ta B B Ta B B Ta B B Ta B B Ta B B Ta B B Ta B B Ta B B Ta B B Ta B B Ta B B Ta B B Ta B B Ta B B Ta B B Ta B B Ta B B Ta B B Ta B B Ta B B Ta B B Ta B B Ta B B Ta B B Ta Si Si Ti Si Ti Ti Si Ti Ti Ti Ti Ti Ti Si Si Si Ti Si Si Ti Si Si Si Ti Ti Ti Ti Ti Ti Si Ti Ti Si Ti Si Si Si Si Ti Si Ti Ti Si Ti Ti Ti Ti Ti Ti Si Si Si Ti Si Si Ti Si Si Si Ti Ti Ti Ti Ti Ti Si Ti Ti Si Ti Si Si", "substrate_atoms": 120, "positions_from_the_learned_potential_A": [[-6.16, 10.73, 6.72], [-7.7, 11.52, 6.97], [-7.7, 9.26, 7.55], [-7.7, 6.8, 7.77], [-9.25, 7.55, 8.23], [-9.25, 5.21, 8.91], [-6.16, 9.07, 9.34], [-7.71, 9.86, 9.8], [-7.7, 7.48, 10.23], [-7.7, 11.4, 10.73], [-9.25, 12.16, 11.19], [-6.16, 9.77, 11.64], [-6.17, 7.38, 12.13], [-7.7, 8.13, 12.59], [-10.77, 5.74, 13.06], [-7.69, 9.64, 13.54], [-9.23, 10.4, 13.97], [-6.17, 8.03, 14.49], [-9.24, 5.64, 14.97], [-7.71, 6.41, 15.41], [-7.7, 10.31, 15.88], [-7.7, 7.98, 16.37], [-9.27, 8.7, 16.67], [-9.24, 6.5, 17.26], [-6.16, 4.45, 6.72], [-7.7, 5.24, 6.97], [-4.62, 9.26, 7.55], [-4.62, 6.8, 7.77], [-6.16, 7.55, 8.23], [-6.16, 5.21, 8.91], [-3.08, 9.07, 9.34], [-4.62, 9.86, 9.8], [-4.62, 7.48, 10.23], [-7.7, 5.12, 10.73], [-9.25, 5.88, 11.19], [-6.16, 3.49, 11.64], [-3.09, 7.39, 12.12], [-4.63, 8.14, 12.6], [-7.71, 5.74, 13.07], [-4.63, 9.65, 13.56], [-6.16, 10.4, 14.03], [-3.1, 8.04, 14.48], [-6.18, 5.63, 14.91], [-4.65, 6.42, 15.34], [-7.74, 4.02, 15.92], [-4.68, 7.97, 16.42], [-6.2, 8.73, 17.02], [-6.15, 6.31, 17.14], [-3.08, 4.45, 6.72], [-4.62, 5.24, 6.97], [-4.62, 2.97, 7.55], [-1.54, 6.8, 7.77], [-3.08, 7.55, 8.23], [-3.08, 5.21, 8.91], [-3.08, 2.79, 9.34], [-4.62, 3.58, 9.8], [-1.54, 7.48, 10.23], [-4.62, 5.12, 10.73], [-6.16, 5.88, 11.19], [-3.08, 3.49, 11.64], [-0.0, 7.39, 12.11], [-1.55, 8.14, 12.59], [-4.64, 5.74, 13.05], [-4.63, 3.36, 13.53], [-6.18, 4.11, 14.02], [-3.08, 1.76, 14.45], [-3.09, 5.63, 14.88], [-1.55, 6.43, 15.3], [-4.64, 4.02, 15.87], [-1.55, 7.97, 16.33], [-3.11, 8.64, 16.89], [-3.13, 6.4, 17.02], [-9.24, 10.73, 6.72], [1.54, 5.24, 6.97], [-10.79, 9.26, 7.55], [-10.79, 6.8, 7.77], [0.0, 1.27, 8.23], [-9.25, 11.49, 8.91], [-9.25, 9.07, 9.34], [1.54, 3.58, 9.8], [-10.79, 7.48, 10.23], [1.54, 5.12, 10.73], [0.0, 5.88, 11.19], [-9.25, 9.77, 11.64], [-9.24, 7.38, 12.11], [-10.78, 8.13, 12.58], [1.55, 5.74, 13.04], [1.55, 3.36, 13.51], [-0.0, 4.12, 13.96], [-9.23, 8.01, 14.44], [-9.23, 11.92, 14.89], [-10.78, 6.4, 15.38], [1.58, 4.03, 15.77], [-10.8, 7.93, 16.26], [0.02, 2.45, 16.78], [3.05, 6.27, 17.13], [0.0, 4.45, 6.72], [-1.54, 5.24, 6.97], [-1.54, 2.97, 7.55], [1.54, 6.8, 7.77], [0.0, 7.55, 8.23], [0.0, 5.21, 8.91], [0.0, 2.79, 9.34], [-1.54, 3.58, 9.8], [-1.54, 1.2, 10.23], [-1.54, 5.12, 10.73], [-3.08, 5.88, 11.19], [0.0, 3.49, 11.64], [0.0, 1.1, 12.11], [-1.54, 1.85, 12.58], [-1.55, 5.75, 13.03], [-1.54, 3.36, 13.51], [-3.09, 4.12, 13.98], [0.01, 1.74, 14.44], [0.0, 5.65, 14.87], [1.55, 6.42, 15.32], [-1.52, 4.03, 15.81], [-1.52, 1.68, 16.31], [-3.09, 2.44, 16.81], [0.01, 6.43, 17.05], [-3.1, 8.12, 29.09], [-2.31, 1.44, 29.12], [-4.02, 3.22, 28.64], [-10.4, 9.42, 28.58], [-1.33, 6.45, 28.44], [-0.59, 3.1, 28.06], [-9.17, 4.9, 28.12], [-6.76, 3.95, 27.77], [-10.55, 7.0, 27.49], [1.79, 5.72, 27.87], [-7.54, 6.86, 27.58], [-4.42, 6.63, 27.17], [-8.24, 9.79, 27.32], [-5.84, 8.93, 27.15], [-2.3, 8.24, 26.87], [-2.52, 4.6, 27.01], [-2.86, 1.69, 26.57], [-0.22, 5.31, 26.43], [-0.36, 1.36, 26.24], [1.5, 3.43, 26.04], [-8.85, 11.66, 25.81], [-9.02, 7.9, 25.73], [-6.48, 5.35, 25.75], [-4.39, 3.86, 25.5], [-9.11, 5.15, 25.41], [-4.07, 9.0, 25.2], [-1.2, 3.41, 24.97], [-1.99, 6.6, 24.89], [-6.62, 7.81, 24.95], [-4.56, 6.26, 24.55], [1.27, 6.11, 24.38], [-11.09, 7.33, 24.3], [-3.08, 2.11, 23.99], [-8.73, 9.95, 23.84], [0.97, 3.49, 23.57], [-8.63, 7.14, 23.49], [-5.95, 9.69, 23.47], [-5.32, 2.78, 23.37], [-6.76, 5.03, 23.09], [-0.9, 4.95, 23.03], [-4.31, 7.84, 22.59], [-3.47, 4.64, 22.58], [-9.1, 12.41, 22.46], [-9.68, 5.44, 21.98], [-1.14, 2.17, 22.25], [-1.03, 7.23, 21.97], [-10.27, 8.25, 21.8], [-7.25, 8.07, 21.47], [1.25, 4.86, 21.47], [-8.62, 10.31, 21.18], [-5.16, 9.79, 21.1], [-5.34, 6.01, 21.12], [-5.69, 3.26, 20.81], [-3.06, 6.82, 20.54], [-3.12, 2.89, 20.6], [-1.36, 4.77, 20.57], [0.52, 6.62, 19.81], [0.24, 2.78, 20.34], [-9.4, 6.87, 19.87], [-7.32, 5.45, 19.7], [-12.16, 6.3, 19.93], [-6.77, 10.5, 19.05], [-4.02, 4.84, 19.14], [-4.69, 8.17, 18.95], [-9.23, 9.55, 18.8], [-7.3, 7.91, 18.81], [-1.5, 8.12, 18.71], [-1.52, 2.33, 18.54], [-6.12, 3.89, 18.21], [0.72, 4.28, 18.45], [-1.66, 4.87, 18.22], [-11.17, 8.08, 18.42]], "relaxed_positions_A": [[-6.16, 10.73, 6.72], [-7.7, 11.52, 6.97], [-7.7, 9.26, 7.55], [-7.7, 6.8, 7.77], [-9.25, 7.55, 8.23], [-9.25, 5.21, 8.91], [-6.16, 9.07, 9.34], [-7.71, 9.86, 9.8], [-7.7, 7.48, 10.23], [-7.7, 11.4, 10.73], [-9.25, 12.16, 11.19], [-6.16, 9.77, 11.64], [-6.16, 7.39, 12.13], [-7.69, 8.14, 12.58], [-10.77, 5.75, 13.07], [-7.69, 9.66, 13.54], [-9.23, 10.41, 13.98], [-6.16, 8.03, 14.47], [-9.24, 5.66, 15.0], [-7.71, 6.42, 15.44], [-7.69, 10.32, 15.85], [-7.69, 8.0, 16.37], [-9.25, 8.73, 16.65], [-9.25, 6.56, 17.3], [-6.16, 4.45, 6.72], [-7.7, 5.24, 6.97], [-4.62, 9.26, 7.55], [-4.62, 6.8, 7.77], [-6.16, 7.55, 8.23], [-6.16, 5.21, 8.91], [-3.08, 9.07, 9.34], [-4.62, 9.86, 9.8], [-4.62, 7.48, 10.23], [-7.7, 5.12, 10.73], [-9.25, 5.88, 11.19], [-6.16, 3.49, 11.64], [-3.09, 7.39, 12.13], [-4.63, 8.15, 12.59], [-7.7, 5.75, 13.08], [-4.63, 9.66, 13.56], [-6.15, 10.41, 14.04], [-3.1, 8.05, 14.46], [-6.18, 5.65, 14.94], [-4.65, 6.44, 15.37], [-7.74, 4.04, 15.94], [-4.68, 8.01, 16.44], [-6.2, 8.76, 16.98], [-6.15, 6.37, 17.15], [-3.08, 4.45, 6.72], [-4.62, 5.24, 6.97], [-4.62, 2.97, 7.55], [-1.54, 6.8, 7.77], [-3.08, 7.55, 8.23], [-3.08, 5.21, 8.91], [-3.08, 2.79, 9.34], [-4.62, 3.58, 9.8], [-1.54, 7.48, 10.23], [-4.62, 5.12, 10.73], [-6.16, 5.88, 11.19], [-3.08, 3.49, 11.64], [-0.0, 7.39, 12.12], [-1.55, 8.15, 12.58], [-4.62, 5.75, 13.05], [-4.63, 3.38, 13.54], [-6.17, 4.12, 14.04], [-3.06, 1.78, 14.44], [-3.09, 5.66, 14.91], [-1.54, 6.45, 15.33], [-4.64, 4.03, 15.87], [-1.54, 7.99, 16.34], [-3.11, 8.68, 16.89], [-3.12, 6.44, 17.04], [-9.24, 10.73, 6.72], [1.54, 5.24, 6.97], [-10.79, 9.26, 7.55], [-10.79, 6.8, 7.77], [0.0, 1.27, 8.23], [-9.25, 11.49, 8.91], [-9.25, 9.07, 9.34], [1.54, 3.58, 9.8], [-10.79, 7.48, 10.23], [1.54, 5.12, 10.73], [0.0, 5.88, 11.19], [-9.25, 9.77, 11.64], [-9.24, 7.39, 12.11], [-10.78, 8.13, 12.57], [1.54, 5.76, 13.06], [1.55, 3.37, 13.52], [0.0, 4.13, 13.99], [-9.22, 8.03, 14.42], [-9.23, 11.93, 14.92], [-10.78, 6.41, 15.41], [1.58, 4.05, 15.78], [-10.79, 7.96, 16.28], [0.04, 2.46, 16.8], [3.07, 6.3, 17.17], [0.0, 4.45, 6.72], [-1.54, 5.24, 6.97], [-1.54, 2.97, 7.55], [1.54, 6.8, 7.77], [0.0, 7.55, 8.23], [0.0, 5.21, 8.91], [0.0, 2.79, 9.34], [-1.54, 3.58, 9.8], [-1.54, 1.2, 10.23], [-1.54, 5.12, 10.73], [-3.08, 5.88, 11.19], [0.0, 3.49, 11.64], [0.0, 1.1, 12.12], [-1.54, 1.86, 12.57], [-1.54, 5.77, 13.04], [-1.54, 3.38, 13.51], [-3.08, 4.13, 13.99], [0.01, 1.75, 14.43], [0.0, 5.67, 14.9], [1.56, 6.44, 15.36], [-1.53, 4.06, 15.84], [-1.52, 1.71, 16.36], [-3.08, 2.48, 16.82], [0.0, 6.46, 17.08], [-3.14, 8.15, 29.15], [-2.35, 1.47, 29.18], [-4.06, 3.25, 28.71], [-10.44, 9.45, 28.64], [-1.37, 6.48, 28.5], [-0.63, 3.13, 28.13], [-9.21, 4.93, 28.18], [-6.8, 3.98, 27.84], [-10.6, 7.02, 27.55], [1.75, 5.75, 27.93], [-7.58, 6.89, 27.64], [-4.46, 6.66, 27.24], [-8.28, 9.82, 27.38], [-5.88, 8.96, 27.21], [-2.34, 8.27, 26.93], [-2.56, 4.62, 27.07], [-2.9, 1.72, 26.63], [-0.26, 5.34, 26.5], [-0.4, 1.39, 26.3], [1.45, 3.46, 26.1], [-8.89, 11.68, 25.87], [-9.06, 7.93, 25.8], [-6.52, 5.38, 25.82], [-4.43, 3.89, 25.56], [-9.15, 5.18, 25.48], [-4.11, 9.03, 25.26], [-1.25, 3.44, 25.04], [-2.03, 6.63, 24.96], [-6.66, 7.84, 25.01], [-4.6, 6.29, 24.62], [1.23, 6.14, 24.44], [-11.13, 7.36, 24.36], [-3.12, 2.14, 24.05], [-8.77, 9.98, 23.91], [0.93, 3.52, 23.63], [-8.68, 7.17, 23.55], [-5.99, 9.72, 23.54], [-5.36, 2.81, 23.44], [-6.82, 5.06, 23.15], [-0.95, 4.99, 23.08], [-4.35, 7.87, 22.65], [-3.51, 4.67, 22.63], [-9.15, 12.42, 22.54], [-9.73, 5.47, 22.05], [-1.2, 2.15, 22.28], [-1.08, 7.29, 22.01], [-10.33, 8.27, 21.85], [-7.27, 8.08, 21.54], [1.21, 4.86, 21.53], [-8.65, 10.32, 21.22], [-5.19, 9.82, 21.17], [-5.37, 6.05, 21.17], [-5.73, 3.3, 20.86], [-3.11, 6.85, 20.61], [-3.15, 2.94, 20.65], [-1.38, 4.85, 20.59], [0.54, 6.72, 19.93], [0.18, 2.85, 20.41], [-9.41, 6.89, 19.95], [-7.35, 5.47, 19.72], [-12.19, 6.32, 19.98], [-6.78, 10.52, 19.13], [-4.04, 4.89, 19.18], [-4.72, 8.22, 19.01], [-9.21, 9.66, 18.74], [-7.32, 7.93, 18.89], [-1.51, 8.16, 18.75], [-1.52, 2.36, 18.59], [-6.13, 3.93, 18.23], [0.73, 4.34, 18.5], [-1.68, 4.87, 18.22], [-11.17, 8.12, 18.54]], "largest_force_eV_per_A": 0.046}, "run_times": ["structure search with the learned potential PET-MAD and D3 (192 atoms): 671 s on 16 vCPUs (AMD EPYC).", "r²SCAN+rVV10 relaxation of a slab in our DFT code, 7 runs (72 to 192 atoms): 83 to 420 s each on 16 vCPUs (AMD EPYC, Intel Xeon).", "r²SCAN+rVV10 single point of a slab in our DFT code, 7 runs (72 to 192 atoms): 64 to 498 s each on 16 vCPUs (AMD EPYC, Intel Xeon)."]}